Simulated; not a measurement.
{"formula": "TaNb3Ga2C2", "space_group": "P3m1", "property": "Bader charges", "method": {"name": "r²SCAN, with Bader's analysis of the density", "program": "our DFT code", "known_error": "In our tests on over 100 crystals, our DFT code's and VASP's mean charges of an element differed by 0.01 e in the median, and by about 0.3 e at most, in perchlorates, where our DFT code's match a calculation with all the electrons."}, "notes": ["Sites are numbered by element in the order of the structure's list, and are given only where an element's atoms differ by 0.05 e or more.", "A Bader charge is not an oxidation state: in a salt it's usually smaller, and in an alloy it also counts how the atoms share the space.", "Our own script averages the atoms' charges, and gives any maximum of the density on a bond between two like atoms of a non-metal or metalloid to those atoms.", "Electrons between the atoms, as in an electride, count as an atom's unless the density has a maximum there.", "The values leave out spin–orbit coupling."], "structure": {"cell": {"a": 3.13, "c": 13.559}, "sites": [["Ta", "1a", 0, 0, 0], ["Nb", "1a", 0, 0, 0.3186], ["Nb", "1b", "1/3", "2/3", 0.4993], ["Nb", "1b", "1/3", "2/3", 0.8197], ["Ga", "1a", 0, 0, 0.6595], ["Ga", "1b", "1/3", "2/3", 0.1592], ["C", "1c", "2/3", "1/3", 0.409], ["C", "1c", "2/3", "1/3", 0.9111]], "relaxed_in": "r²SCAN", "starting_structure": "a calculated one, made by putting other elements into a structure from the Materials Project or the Crystallography Open Database and relaxing it with the learned potential PET-OMat"}, "values": {"mean_charges_e": {"Ta": 1.36, "Nb": 1.27, "Ga": -0.68, "C": -1.9}, "charges_of_unlike_sites_e": {"C1": -1.86, "C2": -1.94}, "mean_basin_volumes_Å3": {"Ta": 13.8, "Nb": 13.7, "Ga": 19.0, "C": 11.1}}, "ground_state": {"method": "r²SCAN", "program": "our DFT code", "energy_above_hull_meV_per_atom": 6, "magnetic_order": "none"}, "run_times": {"this_property": ["Our DFT code, r²SCAN single point with Bader charges (8 atoms, 972 k-points): 32 s on 4 vCPUs (AMD EPYC)."]}}